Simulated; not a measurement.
{"series": "Guests put into the same voids of amorphous Ni₅₅W₄₅, in which only the guest changes", "guest": "Ni", "host": "amorphous Ni₅₅W₄₅", "what": "One extra Ni atom, put in turn into each cell's roomiest void and the roomiest that lies 4.5 Å or more from that, and the lowest way that was found out of the place in which it comes to rest. That can be the site of a host atom, which it has pushed away. These are single hops, often uphill or with neighbours moving too, and not a path across the film.", "method": "Plane-wave PAW DFT in our DFT code, in neutral cells at the host's own lattice, with a Gaussian smearing of 0.1 eV and no vibrational terms. r²SCAN relaxed the atoms to about 0.025 eV/Å, and ran climbing-image elastic bands to 0.06, at the one k-point (¼, ¼, ¼) and without the program's default test that a top has only one unstable direction. Its energies are single points with a search for lower electronic states, on a shifted 2×2×2 mesh, with a smooth cutoff centred on 510 eV, and are extrapolated to no smearing. PBEsol and RPBE have the same structures, scaled to the host's volume in that functional, with no relaxation or search of their own, so a very low barrier can come out negative. They start from r²SCAN's state, or for a foreign guest from V to Ni afresh, with a moment on it.", "search": "The learned potential PET-MAD-S 1.6 let the guest fall, up to six times, to any lower state that it found within 2 Å or behind a barrier under 0.3 eV. It then pulled it in up to 16 directions until it rested in a well 2 Å or more away, and relaxed up to six of those paths. r²SCAN ran up to four of the lowest. From r²SCAN's start, another learned potential then made bands to up to 32 points around the guest, and r²SCAN ran up to three of the lowest. Where r²SCAN met a lower start, both searches proposed again from there, for up to six rounds in all. r²SCAN's lowest band from the last start that moves the guest 1.8 Å or more is given, with any that ends in a well preferred. In 2 of the voids a like guest's result pointed to a much lower path or site, so its path, or its whole structure with this guest in its place, was tried too, with more rounds from any lower start. ", "definitions": "The solution energy is the cell's with the guest, less the host's and that of an atom of the guest's element. Where the host relaxed to a lower state once the guest was taken out, that state is the reference (host_settled_by_eV). The barrier is the path's top over its start, and the top over the element is the sum of those two. Any settling of the glass along the path counts in its top and end. An element's reference is its crystal, relaxed in each functional: face-centred cubic Ni (μB an atom: 0.7 in r²SCAN, 0.6 in PBEsol, 0.7 in RPBE). A rate is (kT/h) exp(−barrier/kT), with that prefactor assumed, for a guest that is already at the start. It ignores the hop back, and so is no rate of diffusion. Neighbours lie within 0.45 Å of the sum of the two covalent radii. Charges and volumes are Bader's, and are null where the program warned of unstable basins at or beside the guest, and for Be, whose charges proved erratic. Moments are Hirshfeld's, and in a host that is otherwise no magnet a small one on the cell alone may be an artefact. atoms_near lists those within 3.6 Å of the guest, by their x, y and z from it in Å. band is at the one k-point, and gives each image's distance of the guest from its start in Å, and its energy in eV. Of the other bands, an unfinished one was usually stopped as too high, so its top is no saddle, and one to no well ends under 0.05 eV below its top. band's_warnings are the program's own codes. estimated_change_at_a_relaxed_volume_eV comes from the pressures and the bulk modulus, and isn't included in any value.", "lab_check": "This missed its check. In 16 scored cases in glasses of metals alone, the main method's mean barrier was on average 48% from the measured activation energy of diffusion (Hahn et al., 1987; Dörner and Mehrer, 1991; Sharma et al., 1994; Faupel et al., 2003; Rigoni et al., 2024), and too low in all, where our mark was 20%. So these single hops' barriers and rates shouldn't be taken for those of long-range diffusion. Changes between guests in one glass were off by a mean of 0.18 eV, or 65% of their measured size, and 8 of the 8 over 0.3 eV had the right sign. Ag's mean barrier in CuZr was 32% over a doubtful measurement that we had set aside beforehand. No solution energy was checked.", "known_errors": "Sites differ, so in nitrides and carbides a case's mean solution energy has a standard error of about 0.24 eV (34% of its typical size), and its mean barrier one of 0.23 eV (18%). In other hosts those are 0.16 eV (26%) and 0.18 eV (16%). A missed path leaves a barrier too high, and a missed site leaves a solution energy too high and usually its barrier too low. A settling of the glass that no run exposed counts as binding, and leaves a solution energy too low. The later rounds of the search lowered the first round's top by over 0.1 eV in 161 of 791 voids. In 5% of hops the motion across the top is chiefly the host's, so the barrier of the guest's own step may differ. In 15 cases, a search twice as hard from another seed moved 90 solution energies by a mean of 0.24 eV (31% of their mean size): 22 down and 14 up by over 0.1 eV, and at worst by 2.0. It moved 88 barriers by a mean of 0.29 eV (22% of their mean size): 22 down and 24 up by over 0.1 eV, and at worst by 2.5. It moved those 15 cases' mean barriers by a mean of 0.16 eV (12% of their mean size). Going from the one k-point to the mesh moved 1309 barriers of voids and vacancies by a mean of 0.05 eV (5% of their mean size), and a 3×3×3 mesh then moved 16 voids' barriers by a mean of 0.02 eV (1% of their mean size). VASP's r²SCAN, on the same structures, differed from 23 barriers by a mean of 0.005 eV (0.5% of their mean size). The test of a top's order left 13 voids' barriers unchanged, 12 of them in metallic glasses. Three more, in trial cells of nitrides, gave no comparison, as the repeat found a lower start. No larger cell was tried.", "the_host": {"cells": "3 periodic cells with no surface, chosen from four or five for a low energy and no strong Bragg peak, though so small a cell can be partly ordered or demixed. Learned potentials quenched them from the melt (NEP89, under 1 GPa, at about 2 and 30 K/ps; PET-MAD-S 1.6 at about 60 K/ps). The learned PET-MAD-S 1.6 annealed each briefly and kept whichever of 520 or more local disturbances, swaps of unlike atoms among them, lowered it, and r²SCAN relaxed it to about zero stress. Such a glass can still settle further, and a deposited film can be more porous, less pure or crystalline.", "atoms_in_a_cell": {"Ni": 55, "W": 45}, "in_r²SCAN_without_spin": {"density_g_cm3": 14.75, "one_cell's_rough_bulk_modulus_GPa": 280, "states_at_the_Fermi_level_per_eV_and_atom": 0.85, "mean_Bader_charges_e": {"Ni": -0.38, "W": 0.46}}}, "over_the_voids": {"solution_energy_eV": {"count": 6, "mean": {"r²SCAN": -0.01, "PBEsol": -0.11, "RPBE": -0.02}, "r²SCAN's_range": [-1.11, 0.74], "r²SCAN's_standard_error": 0.32, "methods'_agreement_beyond_0.05_eV": {"on_each_member's_sign": {"agree": 6, "disagree": 0}, "on_each_pair's_order": {"agree": 14, "disagree": 0, "too_close_to_tell": 1}}}, "barrier_eV": {"count": 6, "mean": {"PBEsol": 1.61, "RPBE": 1.44}, "r²SCAN's_range": [0.73, 2.41], "r²SCAN's_standard_error": 0.28, "methods'_agreement_beyond_0.05_eV": {"on_each_member's_sign": {"agree": 6, "disagree": 0}, "on_each_pair's_order": {"agree": 14, "disagree": 0, "too_close_to_tell": 1}}}, "top_over_the_element_eV": {"count": 6, "mean": {"PBEsol": 1.5, "RPBE": 1.42}, "r²SCAN's_range": [0.66], "r²SCAN's_standard_error": 0.31, "methods'_agreement_beyond_0.05_eV": {"on_each_member's_sign": {"agree": 6, "disagree": 0}, "on_each_pair's_order": {"agree": 14, "disagree": 0, "too_close_to_tell": 1}}}}, "voids": [{"cell": 1, "solution_energy_eV": {"r²SCAN": -0.17, "PBEsol": -0.31, "RPBE": -0.15}, "barrier_eV": {"r²SCAN": 1.56, "PBEsol": 1.55, "RPBE": 1.35}, "top_over_the_element_eV": {"r²SCAN": 1.39, "PBEsol": 1.24, "RPBE": 1.2}, "end_over_start_eV": {"r²SCAN": 0.01, "PBEsol": 0.01, "RPBE": -0.01}, "log10_of_the_hop's_rate_per_s": {"100 °C": {"r²SCAN": -8.1, "PBEsol": -8.0, "RPBE": -5.4, "spread": 2.7}, "400 °C": {"r²SCAN": 1.5, "PBEsol": 1.6, "RPBE": 3.0, "spread": 1.5}}, "in_r²SCAN": {"start's_distance_from_the_void_Å": 0.4, "at_the_start": {"neighbours": {"Ni": {"count": 5, "shortest_Å": 2.24, "mean_Å": 2.44}, "W": {"count": 4, "shortest_Å": 2.35, "mean_Å": 2.45}}, "charge_e": -0.43, "volume_Å³": 11.1, "moment_μB": 0.0}, "host_atoms_displaced_over_1_Å_at_the_start": {}, "rise_in_the_cell's_pressure_on_insertion_GPa": 1.88, "estimated_change_at_a_relaxed_volume_eV": {"solution_energy": -0.05, "barrier": -0.05}, "at_the_top": {"neighbours": {"Ni": {"count": 6, "shortest_Å": 2.18, "mean_Å": 2.58}, "W": {"count": 4, "shortest_Å": 2.29, "mean_Å": 2.54}}, "charge_e": -0.35, "volume_Å³": 11.8, "moment_μB": 0.0, "atoms_near": "Ni -0.29 0.35 -2.13; Ni 0.92 -1.98 0.68; W 0.63 0.50 2.15; W -0.07 2.42 -0.09; W -1.05 -1.97 -1.02; Ni -1.75 -1.31 1.28; Ni 2.31 1.38 0.44; Ni -2.33 1.38 -0.85; Ni 1.42 -1.91 -1.69; W -2.21 1.05 1.76; Ni 1.70 1.78 -1.88; Ni 3.00 -1.02 0.73"}, "moving_most_across_the_top": "the guest", "at_the_end": {"neighbours": {"Ni": {"count": 6, "shortest_Å": 2.25, "mean_Å": 2.34}, "W": {"count": 5, "shortest_Å": 2.57, "mean_Å": 2.72}}, "charge_e": -0.27, "volume_Å³": 10.9, "moment_μB": 0.0}, "jump_Å": 2.57, "neighbours_left_behind": 4, "other_atoms_that_moved_over_1_Å": ["Ni 2.1", "Ni 1.3"], "band": [[0.0, 0.0], [0.3, 0.3], [0.3, 0.69], [0.1, 0.72], [0.5, 1.0], [1.2, 1.53], [1.8, 1.0], [2.3, 0.19], [2.6, -0.02]], "other_bands'_tops_eV": ["1.55", "1.57", "1.57", "1.91"], "moved_with_spin": false, "rise_in_the_cell's_pressure_from_start_to_top_GPa": 0.77}}, {"cell": 1, "took_the_site_of_a_host_atom": "Ni", "doubts": ["Some of these results are doubtful; see the notes after them."], "solution_energy_eV": {"r²SCAN": 0.74, "PBEsol": 0.59, "RPBE": 0.58}, "barrier_eV": {"PBEsol": 2.31, "RPBE": 2.11}, "top_over_the_element_eV": {"PBEsol": 2.9, "RPBE": 2.7}, "end_over_start_eV": {"r²SCAN": 0.0, "PBEsol": 0.0, "RPBE": 0.0}, "log10_of_the_hop's_rate_per_s": {"100 °C": {"r²SCAN": -17.2, "PBEsol": -18.3, "RPBE": -15.7, "spread": 2.6}, "400 °C": {"r²SCAN": -3.5, "PBEsol": -4.2, "RPBE": -2.7, "spread": 1.5}}, "in_r²SCAN": {"start's_distance_from_the_void_Å": 2.0, "at_the_start": {"neighbours": {"Ni": {"count": 5, "shortest_Å": 2.37, "mean_Å": 2.57}, "W": {"count": 7, "shortest_Å": 2.51, "mean_Å": 2.75}}, "charge_e": -0.3, "volume_Å³": 11.9, "moment_μB": 0.0, "atoms_near": "Ni 0.18 -2.02 1.22; W -2.50 0.06 -0.29; Ni -1.31 1.74 1.28; W 0.98 2.31 0.42; W 1.77 0.81 -1.66; Ni -1.19 -1.82 -1.42; Ni -1.05 2.10 -1.23; Ni 2.39 -1.24 0.28; W -0.69 0.32 -2.69; W 0.57 0.81 2.73; W 1.23 -2.04 -1.68; W -1.79 -0.43 2.43; W -2.30 -2.54 0.79"}, "host_atoms_displaced_over_1_Å_at_the_start": {"Ni": 4, "W": 1}, "rise_in_the_cell's_pressure_on_insertion_GPa": 2.34, "estimated_change_at_a_relaxed_volume_eV": {"solution_energy": -0.08, "barrier": -0.12}, "at_the_top": {"neighbours": {"Ni": {"count": 3, "shortest_Å": 2.11, "mean_Å": 2.34}, "W": {"count": 5, "shortest_Å": 2.33, "mean_Å": 2.52}}, "charge_e": -0.46, "volume_Å³": 12.1, "moment_μB": 0.0, "atoms_near": "Ni -0.81 -1.10 -1.61; W -0.23 2.01 1.16; Ni 1.67 -0.40 -1.70; W 2.27 0.44 0.76; Ni -1.70 -1.60 0.88; W -0.06 -0.34 2.52; W 0.67 -2.32 1.05; W -2.58 0.55 0.47; Ni -1.95 2.63 -0.67; Ni 1.03 -2.79 -1.56; W 0.29 3.07 -1.49"}, "moving_most_across_the_top": "Ni, 2.1 Å from the guest", "at_the_end": {"neighbours": {"Ni": {"count": 5, "shortest_Å": 2.37, "mean_Å": 2.49}, "W": {"count": 7, "shortest_Å": 2.54, "mean_Å": 2.92}}, "charge_e": -0.17, "volume_Å³": 11.9, "moment_μB": 0.0}, "jump_Å": 2.37, "neighbours_left_behind": 7, "other_atoms_that_moved_over_1_Å": ["Ni 2.4"], "band": [[0.0, 0.0], [0.2, 0.2], [0.7, 0.78], [1.4, 1.48], [2.0, 2.04], [2.3, 2.17], [2.3, 1.99], [2.3, 1.37], [2.3, 0.37], [2.4, 0.06], [2.4, 0.0]], "other_bands'_tops_eV": ["2.18", "1.59 (unfinished)", "2.75 (unfinished)", "2.77 (unfinished)", "3.48 (unfinished)"], "moved_with_spin": false, "rise_in_the_cell's_pressure_from_start_to_top_GPa": 1.31}, "notes_on_the_results": {"doubts": ["Another band, which didn't settle, lay lower."]}}, {"cell": 2, "took_the_site_of_a_host_atom": "Ni", "solution_energy_eV": {"r²SCAN": -0.68, "PBEsol": -0.77, "RPBE": -0.62}, "barrier_eV": {"r²SCAN": 2.41, "PBEsol": 2.42, "RPBE": 2.18}, "top_over_the_element_eV": {"r²SCAN": 1.73, "PBEsol": 1.65, "RPBE": 1.56}, "end_over_start_eV": {"r²SCAN": 1.66, "PBEsol": 1.66, "RPBE": 1.53}, "log10_of_the_hop's_rate_per_s": {"100 °C": {"r²SCAN": -19.7, "PBEsol": -19.8, "RPBE": -16.5, "spread": 3.3}, "400 °C": {"r²SCAN": -4.9, "PBEsol": -5.0, "RPBE": -3.2, "spread": 1.8}}, "in_r²SCAN": {"start's_distance_from_the_void_Å": 1.4, "at_the_start": {"neighbours": {"Ni": {"count": 5, "shortest_Å": 2.42, "mean_Å": 2.6}, "W": {"count": 8, "shortest_Å": 2.53, "mean_Å": 2.82}}, "charge_e": -0.28, "volume_Å³": 11.8, "moment_μB": 0.0, "atoms_near": "Ni -1.72 0.23 1.68; Ni -1.75 -1.80 -0.07; W 1.37 0.69 -2.02; W 2.33 -0.95 0.27; Ni -2.52 0.39 -0.58; Ni -0.88 1.94 -1.55; W -1.09 -0.41 -2.39; W 0.47 1.61 2.13; W 0.55 -1.03 2.53; Ni 0.47 -2.67 0.67; W 0.46 -2.38 -1.70; W -1.67 2.63 0.66; W 1.01 3.03 -0.14; Ni 2.81 1.56 0.50"}, "host_atoms_displaced_over_1_Å_at_the_start": {"Ni": 1}, "rise_in_the_cell's_pressure_on_insertion_GPa": 1.61, "estimated_change_at_a_relaxed_volume_eV": {"solution_energy": -0.04, "barrier": -0.07}, "at_the_top": {"neighbours": {"Ni": {"count": 3, "shortest_Å": 2.17, "mean_Å": 2.41}, "W": {"count": 8, "shortest_Å": 2.32, "mean_Å": 2.75}}, "charge_e": -0.44, "volume_Å³": 11.3, "moment_μB": 0.0, "atoms_near": "Ni 1.44 1.55 0.46; W 0.42 -2.28 0.00; W -0.64 -0.50 -2.33; W -0.99 2.25 -0.30; W -1.55 0.57 1.87; Ni -2.03 -1.45 -0.32; Ni 1.89 -0.81 -1.51; W 0.86 -0.90 2.44; W 1.34 1.40 -2.21; Ni 2.68 -1.04 0.75; W 0.44 2.01 2.54; W -1.41 -2.10 2.13; Ni -2.88 0.71 -1.69; Ni 3.39 1.05 -0.47"}, "moving_most_across_the_top": "Ni, 2.2 Å from the guest", "at_the_end": {"neighbours": {"Ni": {"count": 5, "shortest_Å": 2.41, "mean_Å": 2.48}, "W": {"count": 7, "shortest_Å": 2.54, "mean_Å": 2.69}}, "charge_e": -0.35, "volume_Å³": 11.2, "moment_μB": 0.0}, "jump_Å": 3.24, "neighbours_left_behind": 9, "other_atoms_that_moved_over_1_Å": ["Ni 2.4", "Ni 1.8", "W 1.0"], "band": [[0.0, 0.0], [0.2, 0.18], [0.5, 0.4], [0.8, 0.49], [1.2, 1.2], [1.7, 2.08], [2.2, 2.4], [2.6, 2.19], [3.0, 1.82], [3.1, 1.71], [3.2, 1.64]], "other_bands'_tops_eV": ["2.40", "2.98", "3.05", "3.05", "3.21 (unfinished)", "3.88 (unfinished)", "4.08 (unfinished)"], "moved_with_spin": false, "rise_in_the_cell's_pressure_from_start_to_top_GPa": 1.09}}, {"cell": 2, "took_the_site_of_a_host_atom": "W", "solution_energy_eV": {"r²SCAN": -1.11, "PBEsol": -1.21}, "barrier_eV": {"r²SCAN": 1.76, "PBEsol": 1.75, "RPBE": 1.47}, "top_over_the_element_eV": {"r²SCAN": 0.66, "PBEsol": 0.54, "RPBE": 0.49}, "end_over_start_eV": {"r²SCAN": 0.0, "PBEsol": 0.0, "RPBE": 0.0}, "log10_of_the_hop's_rate_per_s": {"100 °C": {"r²SCAN": -10.9, "PBEsol": -10.7, "RPBE": -7.0, "spread": 3.9}, "400 °C": {"r²SCAN": -0.1, "PBEsol": 0.1, "RPBE": 2.1, "spread": 2.2}}, "in_r²SCAN": {"start's_distance_from_the_void_Å": 3.6, "at_the_start": {"neighbours": {"Ni": {"count": 6, "shortest_Å": 2.38, "mean_Å": 2.47}, "W": {"count": 5, "shortest_Å": 2.43, "mean_Å": 2.68}}, "charge_e": -0.31, "volume_Å³": 11.6, "moment_μB": 0.0, "atoms_near": "Ni 1.72 -0.41 -1.60; Ni 1.71 1.64 -0.27; Ni -0.25 1.07 -2.17; W -1.92 -1.37 0.61; Ni 0.42 -1.40 2.00; Ni -1.11 0.67 2.12; W 2.45 -0.59 0.68; Ni 1.21 0.97 2.17; W -0.53 -1.39 -2.25; W -2.45 1.15 -0.31; W -0.45 2.89 -0.26; Ni -0.51 -3.24 -0.27; W 1.95 -2.86 -0.83"}, "host_atoms_displaced_over_1_Å_at_the_start": {"Ni": 1, "W": 2}, "rise_in_the_cell's_pressure_on_insertion_GPa": 1.37, "estimated_change_at_a_relaxed_volume_eV": {"solution_energy": -0.03, "barrier": -0.05}, "at_the_top": {"neighbours": {"Ni": {"count": 7, "shortest_Å": 2.29, "mean_Å": 2.55}, "W": {"count": 4, "shortest_Å": 2.38, "mean_Å": 2.62}}, "charge_e": -0.29, "volume_Å³": 11.6, "moment_μB": 0.0}, "moving_most_across_the_top": "Ni, 2.3 Å from the guest", "at_the_end": {"neighbours": {"Ni": {"count": 6, "shortest_Å": 2.34, "mean_Å": 2.48}, "W": {"count": 6, "shortest_Å": 2.52, "mean_Å": 2.76}}, "charge_e": -0.27, "volume_Å³": 11.3, "moment_μB": 0.0}, "jump_Å": 2.49, "neighbours_left_behind": 6, "other_atoms_that_moved_over_1_Å": ["Ni 2.6", "Ni 2.5"], "band": [[0.0, 0.0], [0.1, 0.14], [0.3, 0.59], [0.7, 1.28], [1.1, 1.74], [1.4, 1.82], [1.6, 1.79], [1.7, 1.56], [1.9, 0.89], [2.2, 0.36], [2.5, 0.0]], "other_bands'_tops_eV": ["1.82", "1.82", "4.14", "3.49 (unfinished)", "4.33 (unfinished)"], "moved_with_spin": false, "rise_in_the_cell's_pressure_from_start_to_top_GPa": 0.86}}, {"cell": 3, "solution_energy_eV": {"r²SCAN": 0.74, "PBEsol": 0.68, "RPBE": 0.6}, "barrier_eV": {"r²SCAN": 0.73, "PBEsol": 0.77, "RPBE": 0.77}, "top_over_the_element_eV": {"r²SCAN": 1.47, "PBEsol": 1.45, "RPBE": 1.38}, "end_over_start_eV": {"r²SCAN": 0.14, "PBEsol": 0.18, "RPBE": 0.19}, "log10_of_the_hop's_rate_per_s": {"100 °C": {"r²SCAN": 3.1, "PBEsol": 2.4, "RPBE": 2.5, "spread": 0.7}, "400 °C": {"r²SCAN": 7.7, "PBEsol": 7.3, "RPBE": 7.4, "spread": 0.4}}, "in_r²SCAN": {"start's_distance_from_the_void_Å": 0.6, "at_the_start": {"neighbours": {"Ni": {"count": 5, "shortest_Å": 2.24, "mean_Å": 2.31}, "W": {"count": 4, "shortest_Å": 2.29, "mean_Å": 2.49}}, "charge_e": -0.46, "volume_Å³": 10.9, "moment_μB": 0.0, "atoms_near": "Ni 1.26 -0.66 1.73; Ni -0.70 0.93 1.96; Ni -0.54 2.20 -0.31; W 0.35 -1.99 -1.07; Ni -2.07 0.20 -1.01; Ni 2.27 0.03 -0.91; W 0.08 0.93 -2.35; W 1.60 1.77 0.98; W -2.07 -0.97 1.19; Ni -0.19 -2.68 1.80; Ni -2.66 1.83 0.85; Ni -2.27 -2.30 -0.98; W 2.43 -2.42 0.64"}, "host_atoms_displaced_over_1_Å_at_the_start": {}, "rise_in_the_cell's_pressure_on_insertion_GPa": 2.6, "estimated_change_at_a_relaxed_volume_eV": {"solution_energy": -0.1, "barrier": 0.0}, "at_the_top": {"neighbours": {"Ni": {"count": 6, "shortest_Å": 2.23, "mean_Å": 2.57}, "W": {"count": 6, "shortest_Å": 2.34, "mean_Å": 2.71}}, "charge_e": -0.32, "volume_Å³": 11.2, "moment_μB": 0.0}, "moving_most_across_the_top": "Ni, 4.2 Å from the guest", "at_the_end": {"neighbours": {"Ni": {"count": 4, "shortest_Å": 2.42, "mean_Å": 2.52}, "W": {"count": 7, "shortest_Å": 2.54, "mean_Å": 2.67}}, "charge_e": -0.39, "volume_Å³": 11.7, "moment_μB": 0.0}, "jump_Å": 2.28, "neighbours_left_behind": 4, "other_atoms_that_moved_over_1_Å": ["Ni 2.5", "Ni 2.3", "Ni 1.1", "Ni 1.0"], "band": [[0.0, 0.0], [0.2, 0.1], [0.7, 0.6], [1.2, 0.79], [1.5], [1.6, 0.81], [1.9, 0.73], [2.1, 0.6], [2.3, 0.47], [2.3, 0.39], [2.3, 0.29]], "other_bands'_tops_eV": ["0.93", "1.14", "1.17", "1.42", "1.15 (to no well)"], "moved_with_spin": false, "rise_in_the_cell's_pressure_from_start_to_top_GPa": -0.01}}, {"cell": 3, "took_the_site_of_a_host_atom": "Ni", "solution_energy_eV": {"r²SCAN": 0.41, "PBEsol": 0.39, "RPBE": 0.42}, "barrier_eV": {"r²SCAN": 0.87, "PBEsol": 0.85, "RPBE": 0.78}, "top_over_the_element_eV": {"r²SCAN": 1.27, "PBEsol": 1.24, "RPBE": 1.2}, "end_over_start_eV": {"r²SCAN": 0.45, "PBEsol": 0.44, "RPBE": 0.27}, "log10_of_the_hop's_rate_per_s": {"100 °C": {"r²SCAN": 1.2, "PBEsol": 1.4, "RPBE": 2.4, "spread": 1.2}, "400 °C": {"r²SCAN": 6.6, "PBEsol": 6.8, "RPBE": 7.3, "spread": 0.7}}, "in_r²SCAN": {"start's_distance_from_the_void_Å": 1.6, "at_the_start": {"neighbours": {"Ni": {"count": 7, "shortest_Å": 2.5, "mean_Å": 2.62}, "W": {"count": 6, "shortest_Å": 2.64, "mean_Å": 2.82}}, "charge_e": -0.17, "volume_Å³": 11.7, "moment_μB": 0.0, "atoms_near": "Ni -1.78 1.61 -0.71; Ni 0.01 0.66 2.44; Ni 0.02 -1.67 -1.92; Ni 2.09 0.57 1.35; W 0.92 -1.57 1.91; Ni 0.47 1.94 -1.73; W -2.24 -1.26 -0.69; W 0.37 2.57 0.62; W 2.29 -1.32 -0.68; Ni -0.09 -2.72 0.18; Ni -1.16 0.21 -2.57; W -1.93 -1.03 1.95; Ni 1.39 0.17 -2.61; Ni -2.03 1.57 1.67; W 2.89 1.26 -0.82"}, "host_atoms_displaced_over_1_Å_at_the_start": {"Ni": 2}, "rise_in_the_cell's_pressure_on_insertion_GPa": 2.32, "estimated_change_at_a_relaxed_volume_eV": {"solution_energy": -0.08, "barrier": -0.02}, "at_the_top": {"neighbours": {"Ni": {"count": 6, "shortest_Å": 2.22, "mean_Å": 2.54}, "W": {"count": 4, "shortest_Å": 2.35, "mean_Å": 2.46}}, "charge_e": -0.45, "volume_Å³": 11.3, "moment_μB": 0.0}, "moving_most_across_the_top": "W, 2.3 Å from the guest", "at_the_end": {"neighbours": {"Ni": {"count": 5, "shortest_Å": 2.35, "mean_Å": 2.56}, "W": {"count": 6, "shortest_Å": 2.41, "mean_Å": 2.69}}, "charge_e": -0.3, "volume_Å³": 11.6, "moment_μB": 0.0}, "jump_Å": 2.6, "neighbours_left_behind": 9, "other_atoms_that_moved_over_1_Å": ["Ni 2.4", "W 2.1", "Ni 2.0", "Ni 1.7", "Ni 1.1"], "band": [[0.0, 0.0], [0.3, 0.27], [0.6, 0.45], [0.9, 0.61], [1.2, 0.68], [1.5, 0.75], [1.7, 0.83], [1.8], [2.1], [2.5, 0.58], [2.6, 0.47]], "other_bands'_tops_eV": ["0.98", "1.94 (unfinished)", "1.94 (unfinished)"], "moved_with_spin": false, "rise_in_the_cell's_pressure_from_start_to_top_GPa": 0.25}}], "run_times": ["a search for paths on the learned potential PET-MAD-S 1.6 (101 atoms): 2,728 s on 16 vCPUs (AMD EPYC).", "r²SCAN relaxations and elastic bands in our DFT code, for a guest in a void, 19 runs (101 atoms): 25 to 150 s each on one H100.", "searches for saddles and their ends with a learned potential, and not DFT, 8 runs (101 atoms): 86 to 227 s each on one shared H100.", "searches for lower electronic states, and single points in r²SCAN, PBEsol and RPBE, in our DFT code, 7 runs (100 to 101 atoms): 49 to 155 s each on one H100.", "a search for paths on the learned potential PET-MAD-S 1.6, 2 runs (101 atoms): 1,705 to 1,735 s each on 4 vCPUs (Intel Xeon).", "r²SCAN relaxation of an element's crystal in our DFT code (1 atoms): 7 s on 8 vCPUs (AMD EPYC).", "PBEsol relaxation of an element's crystal in our DFT code (1 atoms): 7 s on 8 vCPUs (AMD EPYC).", "RPBE relaxation of an element's crystal in our DFT code (1 atoms): 8 s on 8 vCPUs (AMD EPYC).", "searches for lower electronic states, and single points in r²SCAN, PBEsol and RPBE, in our DFT code, 2 runs (100 atoms): 46 to 49 s each on one H200."]}